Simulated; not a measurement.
{"formula": "BiW4O12", "space_group": "Fmmm", "property": "magnetic ground state among collinear orders", "method": {"name": "r²SCAN+U (U = 3 eV on W)", "program": "dft", "known_error": "On oxides and halides with a U in our tests, it told rightly whether a magnet has a net moment or is an antiferromagnet in 158 of 184, missed measured ordered moments by 0.3 μB on average, and gave an order to 10 of 11 that really have none. Its competing phases and elements may have used any of our builds. Put on one zero, their energies agreed within 0.13 meV per atom in nine of ten, but about one magnetic run in fifty ended in another state."}, "notes": ["The moments are spins alone, and a site's is that within a sphere whose radius is about 0.4 of its atom's shortest bond. That holds only a third to three quarters of a 4d or 5d ion's spin.", "A label such as W1 counts that element's sites, in the structure's order.", "The values with spin–orbit coupling rest on a further run, with no atom moved and the spins started along c. All the others leave it out.", "The magnetic orders were compared without spin–orbit coupling, which is strong on W, and can change which is lowest.", "A U can give moments to a compound with one d electron that really has none, as it does the metal SrVO₃, and VO₂, whose ions really pair.", "With a U, an order of the d orbitals can distort a crystal far more than it really does."], "caution": "Some of these results are doubtful; see the notes after them.", "structure": {"cell": {"a": 7.527, "b": 10.849, "c": 11.085}, "sites": [["Bi", "4a", 0, 0, 0], ["W", "8d", 0.25, 0, 0.25], ["W", "8e", 0.25, 0.25, 0], ["O", "8h", 0, 0.2804, 0], ["O", "8i", 0, 0, 0.278], ["O", "32p", 0.2096, 0.1248, 0.1203]], "relaxed_in": "r²SCAN+U (U = 3 eV on W)", "starting_structure": "a calculated one from the Alexandria database"}, "values": {"magnetic_order": "antiferromagnetic", "kind_of_order_is_decided_in_this_method": true, "net_moment_μB_per_formula_unit": 0.0, "site_moments_μB": {"W1": [0.52, -0.52], "O2": [0.08, -0.08]}, "with_spin_orbit": {"sizes_of_spin_moments_μB": {"W": {"from": 0.01, "to": 0.49}}}, "without_it_on_the_same_k_points": {"sizes_of_spin_moments_μB": {"W": {"from": 0.0, "to": 0.51}}}, "list_of_orders": [{"order": "the ground state's order (spins opposed in none of the W1–W1 pairs at 3.76 Å, all at 5.42 Å and all at 5.57 Å)", "energy_meV_per_magnetic_atom": -62}, {"order": "spins opposed in none of the W1–W1 pairs at 3.76 Å, none at 5.42 Å and all at 5.57 Å", "energy_meV_per_magnetic_atom": -46}, {"order": "spins opposed in none of the W1–W1 pairs at 3.76 Å, all at 5.42 Å and none at 5.57 Å", "energy_meV_per_magnetic_atom": -25}, {"order": "spins opposed in all of the W1–W1 pairs at 3.76 Å, all at 5.42 Å and all at 5.57 Å", "energy_meV_per_magnetic_atom": -23}, {"order": "parallel spins (0.2 to 0.6 μB on W)", "energy_meV_per_magnetic_atom": 0}]}, "ground_state": {"method": "r²SCAN+U", "program": "dft", "energy_above_hull_meV_per_atom": 81}, "notes_on_the_results": {"notes": ["By their coarse meshes of k-points, the list's energies can be several meV off.", "The crystal's relaxation began in space group I4/mmm with 17 atoms in the primitive cell, and didn't keep that symmetry.", "Spins are parallel out to 3.76 Å, and opposed in all of the W1–W1 pairs at 5.42 Å and in all at 5.54 Å. The spins form alternating (011) layers, 3.9 Å apart. In the usual tetragonal axes of the undistorted crystal, they are (100) layers. The pairs that O bridges at over 140° are W–O–W at 3.76 Å (161°), all parallel.", "This is the lowest state found from 17 collinear starts. The list's distances and energies, per magnetic atom, are from rougher runs with fewer k-points, on the structure relaxed from parallel spins. With the two compared states relaxed and with the full k-points, this state lies 66 meV per magnetic atom below parallel spins. The list leaves out further states. The atoms that count as magnetic here are half of the W.", "The electrons with a U may settle in several states, and this is the lowest that a search found in this cell. The orbitals with a U have less symmetry than the starting structure, and the atoms were free to follow.", "The crystal comes out as a metal with its U, which suits insulators: a U favours moments, and an order of charges or orbitals that would open a gap can be missed."]}}